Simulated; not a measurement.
{"formula": "C18H6F18N2", "space_group": "P-1", "property": "electric field gradients and quadrupole couplings", "method": {"name": "r²SCAN+rVV10", "program": "dft", "known_error": "In our tests on 74 crystals, 83 quadrupole couplings of various elements lay typically 10% from the measured ones, and within 25% four times in five, though small ones can be far off."}, "notes": ["The gradients are for atoms at rest. Vzz is the tensor's principal value of largest size. A coupling is the size of eQVzz/h, for the isotope's tabulated quadrupole moment Q (Stone, IAEA, INDC(NDS)-0833, 2021). A site's number counts its element's sites in the structure's order.", "Our tests had no ²H, and no ¹⁴N in a molecule. Where water or a CH₃, NH₃ or NH₄ group turns, a measured coupling is an average, and can be far smaller.", "The remaining notes are on the crystal's structure and ground state.", "In a crystal of molecules, the gap in r²SCAN+rVV10 was typically 35 to 45% narrower than by G₀W₀ in our tests."], "caution": "Some of these results are doubtful; see the notes after them.", "structure": {"cell": {"a": 4.883, "b": 5.146, "c": 18.277, "alpha": 84.16, "beta": 86.94, "gamma": 92.07}, "sites": [["C", "2i", 0.0072, 0.4175, 0.3649], ["C", "2i", 0.0348, 0.748, 0.5703], ["C", "2i", 0.138, 0.1995, 0.7178], ["C", "2i", 0.1698, 0.3787, 0.6472], ["C", "2i", 0.2041, 0.3421, 0.7862], ["C", "2i", 0.197, 0.3055, 0.9291], ["C", "2i", 0.232, 0.161, 0.8588], ["C", "2i", 0.3744, 0.344, 0.5941], ["C", "2i", 0.3953, 0.5168, 0.5297], ["H", "2i", 0.0961, 0.0878, 0.4411], ["H", "2i", 0.1712, 0.3852, 0.3251], ["H", "2i", 0.5153, 0.1874, 0.6011], ["N", "2i", 0.2308, 0.7179, 0.5187], ["F", "2i", -0.0036, 0.4903, 0.2028], ["F", "2i", 0.0402, 0.9646, 0.8645], ["F", "2i", 0.0635, 0.6325, 0.0598], ["F", "2i", 0.1247, 0.9006, 0.2721], ["F", "2i", 0.2672, 0.149, 0.987], ["F", "2i", 0.3066, -0.0038, 0.7163], ["F", "2i", 0.358, 0.5224, 0.9226], ["F", "2i", 0.4436, 0.4813, 0.7707], ["F", "2i", 0.4821, 0.0604, 0.8574]], "relaxed_in": "r²SCAN+rVV10", "starting_structure": "a measured one from the Crystallography Open Database"}, "values": {"sites": {"C1": {"Vzz_1e21_V_per_m2": 3.03, "asymmetry": 0.16}, "C2": {"Vzz_1e21_V_per_m2": 3.21, "asymmetry": 0.62}, "C3": {"Vzz_1e21_V_per_m2": -4.4, "asymmetry": 0.78}, "C4": {"Vzz_1e21_V_per_m2": 2.47, "asymmetry": 0.83}, "C5": {"Vzz_1e21_V_per_m2": -4.07, "asymmetry": 0.85}, "C6": {"Vzz_1e21_V_per_m2": -3.43, "asymmetry": 0.02}, "C7": {"Vzz_1e21_V_per_m2": -3.86, "asymmetry": 0.85}, "C8": {"Vzz_1e21_V_per_m2": 3.15, "asymmetry": 0.17}, "C9": {"Vzz_1e21_V_per_m2": 2.62, "asymmetry": 0.41}, "H1": {"Vzz_1e21_V_per_m2": 2.64, "asymmetry": 0.08, "isotope": "2H", "quadrupole_coupling_size_MHz": 0.182, "highest_NQR_line_MHz": 0.141}, "H2": {"Vzz_1e21_V_per_m2": 2.86, "asymmetry": 0.07, "isotope": "2H", "quadrupole_coupling_size_MHz": 0.197, "highest_NQR_line_MHz": 0.151}, "H3": {"Vzz_1e21_V_per_m2": 2.89, "asymmetry": 0.04, "isotope": "2H", "quadrupole_coupling_size_MHz": 0.2, "highest_NQR_line_MHz": 0.152}, "N": {"Vzz_1e21_V_per_m2": -10.0, "asymmetry": 0.32, "Vzz_axis": "at 58° to its shortest bond (to C)", "isotope": "14N", "quadrupole_coupling_size_MHz": 4.96, "highest_NQR_line_MHz": 4.11}, "F1": {"Vzz_1e21_V_per_m2": 28.2, "asymmetry": 0.07}, "F2": {"Vzz_1e21_V_per_m2": 28.6, "asymmetry": 0.07}, "F3": {"Vzz_1e21_V_per_m2": 27.9, "asymmetry": 0.02}, "F4": {"Vzz_1e21_V_per_m2": 28.3, "asymmetry": 0.11}, "F5": {"Vzz_1e21_V_per_m2": 27.7, "asymmetry": 0.02}, "F6": {"Vzz_1e21_V_per_m2": 28.0, "asymmetry": 0.09}, "F7": {"Vzz_1e21_V_per_m2": 27.6, "asymmetry": 0.01}, "F8": {"Vzz_1e21_V_per_m2": 28.4, "asymmetry": 0.07}, "F9": {"Vzz_1e21_V_per_m2": 28.7, "asymmetry": 0.08}}}, "ground_state": {"method": "r²SCAN+rVV10", "program": "dft", "energy_above_hull_meV_per_atom": 229, "magnetic_order": "none"}, "notes_on_the_results": {"notes": ["By Löwdin's projections, N's p orbital along the axis of Vzz holds 1.62 electrons, and the two across it 1.14 each on average. These counts move charge from anions to cations, so they compare only between sites with like neighbours, and to about 0.03 electron. In our tests such counts followed large changes of a gradient, but not always those of about 10%.", "Where the asymmetry is near 1, Vzz's sign and axis say little.", "The remaining notes are on the crystal's structure and ground state.", "Its volume ends 6% smaller than in the measured structure from which it began. The calculation leaves out thermal and zero-point expansion."]}, "run_times": {"this_property": ["r²SCAN+rVV10 single point with electric field gradients (44 atoms, 98 k-points): 28 s on 16 vCPUs (AMD EPYC).", "r²SCAN+rVV10 single point (44 atoms, 98 k-points): 40 s on 16 vCPUs (AMD EPYC).", "Together these used 18 vCPU-minutes."]}}